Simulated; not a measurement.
{"formula": "HfZn2", "space_group": "Fd-3m", "property": "relaxed structure and ground state", "method": {"name": "MS2", "program": "VASP 6.6.1", "in_general": "The crystal is relaxed with density functional theory in VASP, a plane-wave PAW code, using MS2, a meta-GGA functional, with spin. DFT starts from a learned potential's guess (PET-MAD or PET-OMat) where that lies near the starting structure, and from the starting structure too where the guess goes far. A few collinear magnetic orders are tried wherever a moment survives, and the relaxation keeps the starting symmetry unless such an order lowers it. All this is at 0 K, for perfectly ordered crystals, without zero-point energy, spin–orbit coupling, a Hubbard U or long-range dispersion forces. VASP gives the energies, forces and stresses, and our own optimiser moves the atoms and the cell, with the stress corrected for the finite cutoff. In our tests, runs on one structure settled in states up to 0.17 eV per atom apart, and volumes were up to 8% too small.", "caveats": ["In our tests on magnetic metals, MS2's runs in VASP on one structure settled in states up to 0.17 eV per atom apart."]}, "structure": {"origin_choice": 2, "cell": {"a": 7.212}, "sites": [["Hf", "8a", 0.125, 0.125, 0.125], ["Zn", "16d", 0.5, 0.5, 0.5]], "relaxed_in": "MS2", "starting_structure": "a measured one from the Crystallography Open Database", "before_relaxation": {"space_group": "Fd-3m", "origin_choice": 2, "cell": {"a": 7.32}, "sites": [["Hf", "8a", 0.125, 0.125, 0.125], ["Zn", "16d", 0.5, 0.5, 0.5]]}}, "values": {"volume_Å3_per_atom": 15.63, "density_g_per_cm3": 10.95, "formation_energy_eV_per_atom": -0.254, "band_gap_eV": 0.0, "magnetic_order": "ferromagnetic", "net_spin_moment_μB_per_formula_unit": 0.7, "largest_atomic_spin_moment_μB": 0.38}, "measured": ["Measured at an unlisted temperature: a = 7.320 Å (Zeitschrift für Naturforschung B 36, 1547, 1981; COD 7221109). The relaxed volume is 4.4% smaller."], "notes_on_the_results": {"notes": ["Relaxed HfZn₂: space group Fd-3m, 6 atoms in the primitive cell, 15.63 Å³ per atom, 10.95 g/cm³", "Neighbours: Hf has 12 Zn at 2.99 Å and 4 Hf at 3.12 Å. Zn has 6 Zn at 2.55 Å and 6 Hf at 2.99 Å [icosahedron].", "Formation energy: −0.254 eV per atom, from hcp Hf (space group P6_3/mmc) and hcp Zn (space group P6_3/mmc).", "Magnetism: ferromagnetic, with a net moment of 0.70 μB per formula unit (μ₀M = 0.175 T). The moments within atomic spheres, whose radii are about 0.4 of each atom's shortest bond and so grow with it, are Hf 0.38 μB.", "This is the lowest state found from seven collinear starts. On the structure relaxed from parallel spins, rougher runs with fewer k-points give the states these energies in meV per Hf, by the share of Hf–Hf pairs that are opposed: parallel, 0; 1/4 at 3.12 Å and 3/4 at 5.98 Å (0.2 μB on Hf), +13.2; 1/4 at 3.12 Å and 7/12 at 5.98 Å (0.3 μB on Hf), +13.6; no moments, +25. With each relaxed and with the full k-points, the best other state lies 12.5 meV per Hf higher.", "Band gap (MS2): none, so it is a metal. The density of states at the Fermi level, averaged over about 0.1 eV, is 0.79 per eV per atom. Its spin polarisation is 37%, in favour of the minority spin."]}, "run_times": {"this_calculation": ["VASP, MS2 single point, 7 runs (6 atoms): from 66 s (7×7×7 k-mesh, light settings) to 6.6 min (432 k-points, spin-polarised, light settings) on 4 vCPUs, summing to 27 min.", "VASP, MS2 single point, 5 runs (spin-polarised): from 3.5 min (12 atoms, 256 k-points, light settings) to 14 min (24 atoms, 108 k-points, light settings) on 16 vCPUs, summing to 35 min.", "The learned potential PET-OMat, finite-difference Hessian to precondition DFT's relaxation, 2 runs: 11 s (6 atoms) and 11 s (12 atoms) on 4 vCPUs (AMD EPYC).", "VASP, MS2 relaxation, 2 runs (spin-polarised): 4.4 min (6 atoms, 6×6×6 k-mesh, 2 steps) and 20 min (12 atoms, 256 k-points, 3 steps) on 16 vCPUs (AMD EPYC).", "VASP, MS2 single point with band energies (6 atoms, 8×8×8 k-mesh, bands at 68 k-points, spin-polarised): 6.2 min on 16 vCPUs (AMD EPYC).", "Together these used 19 vCPU-hours."]}}